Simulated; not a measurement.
{"formula": "Ca6CuAg5", "space_group": "Cmmm", "property": "plasma frequency and Fermi velocity", "method": {"name": "r²SCAN", "program": "The DFT code and BoltzTraP2 26.3.1", "known_error": "In our tests on 28 metals, its plasma frequencies missed the measured ones by 13% in the median and were mostly too high, most of all in the magnets Fe and FeSn, at 1.7 and 2.6 times the measured."}, "notes": ["The sums over the Fermi surface are at 300 K, without spin–orbit coupling. The plasma frequency is Drude's, unscreened. All electrons are taken to have one mean free path λ, which isn't calculated. Correlations that make electrons heavier are left out."], "caution": "Some of these results are doubtful; see the notes after them.", "structure": {"cell": {"a": 5.176, "b": 15.522, "c": 7.334}, "sites": [["Ca", "4k", 0, 0, 0.2441], ["Ca", "8n", 0, 0.336, 0.2469], ["Cu", "2b", 0.5, 0, 0], ["Ag", "2c", 0.5, 0, 0.5], ["Ag", "4i", 0, 0.1688, 0], ["Ag", "4j", 0, 0.1681, 0.5]], "relaxed_in": "r²SCAN", "starting_structure": "a calculated one from the Alexandria database"}, "values": {"plasma_frequency_eV": 5.99, "rms_fermi_velocity_1e5_m_per_s": 6.61, "resistivity_times_mean_free_path_1e-16_ohm_m2": 10.1, "lowest_plasma_frequency_eV": 5.97, "highest_plasma_frequency_eV": 6.01, "resistivity_times_mean_free_path_along_best_axis_1e-16_ohm_m2": 10.0, "resistivity_times_mean_free_path_along_worst_axis_1e-16_ohm_m2": 10.1}, "ground_state": {"method": "r²SCAN", "program": "dft", "energy_above_hull_meV_per_atom": 50, "magnetic_order": "none"}, "notes_on_the_results": {"notes": ["The plasma frequency is 6.01 eV along a, 6.00 along b and 5.97 along c, with a root mean square of 5.99. On their own k-mesh, these sums have 0.77 states per eV and atom at the Fermi level.", "The resistivity times λ is 10.0 × 10⁻¹⁶ Ω m² along a, 10.1 along c and 10.1 along b, with a harmonic mean of 10.1.", "A check of the slopes at some points suggests that the interpolation makes the plasma frequency about 3% too low.", "The remaining notes are on the crystal's structure and ground state.", "The crystal's relaxation began in space group P2/m with 12 atoms in the primitive cell, and ended within 0.03 Å of the higher symmetry of space group Cmmm."]}, "run_times": {"this_property": ["r²SCAN single point with band energies, 27 runs (12 atoms, 144 k-points): from 15 s (bands at 320 k-points) to 47 s (bands at 902 k-points) on 16 vCPUs (AMD EPYC), summing to 14 min.", "BoltzTraP2, band interpolation and Boltzmann transport, 4 runs (12 atoms, 7 bands): from 6 s (84 irreducible k-points) to 14 s (1,418 irreducible k-points) on 4 vCPUs (AMD EPYC), summing to 37 s.", "BoltzTraP2, band interpolation and Boltzmann transport, 2 runs (12 atoms, 7 bands): 37 s (3,906 irreducible k-points) and 7.6 min (10,826 irreducible k-points) on 32 vCPUs (AMD EPYC).", "Together these used 8.2 vCPU-hours."]}}